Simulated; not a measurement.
{"formula": "YFe3CoB", "space_group": "P6/mmm", "property": "plasma frequency and Fermi velocity", "method": {"name": "r²SCAN", "program": "The DFT code and BoltzTraP2 26.3.1", "known_error": "In our tests on 28 metals, its plasma frequencies missed the measured ones by 13% in the median and were mostly too high, most of all in the magnets Fe and FeSn, at 1.7 and 2.6 times the measured."}, "notes": ["BoltzTraP2 interpolated the bands from 63 irreducible k-points. The sums over the Fermi surface are at 300 K, without spin–orbit coupling. The plasma frequency is Drude's, unscreened. All electrons are taken to have one mean free path λ, which isn't calculated. Correlations that make electrons heavier are left out.", "These are the figures of the magnetic order that is given, and can change much with that order.", "The remaining notes are on the crystal's structure and ground state.", "r²SCAN puts the magnetic metals Cr, Fe and Co too low in energy beside many of their compounds, so one that has been made can seem unstable, most of all where that element is among its competing phases.", "r²SCAN can give a metal moments that are too large, or that the real one lacks, and can choose the wrong order."], "values": {"plasma_frequency_eV": 1.92, "rms_fermi_velocity_1e5_m_per_s": 2.15, "resistivity_times_mean_free_path_1e-16_ohm_m2": 30.4, "lowest_plasma_frequency_eV": 1.88, "highest_plasma_frequency_eV": 1.98, "resistivity_times_mean_free_path_along_best_axis_1e-16_ohm_m2": 28.9, "resistivity_times_mean_free_path_along_worst_axis_1e-16_ohm_m2": 33.8}, "structure": {"cell": {"a": 5.095, "c": 7.022}, "sites": [["Y", "1a", 0, 0, 0], ["Y", "1b", 0, 0, 0.5], ["Fe", "6i", 0.5, 0, 0.2824], ["Co", "2c", "1/3", "2/3", 0], ["B", "2d", "1/3", "2/3", 0.5]], "relaxed_in": "r²SCAN", "starting_structure": "a calculated one from the Open Quantum Materials Database"}, "ground_state": {"method": "r²SCAN", "program": "dft", "energy_above_hull_meV_per_atom": 81, "magnetic_order": "antiferromagnetic"}, "notes_on_the_results": {"notes": ["The plasma frequency is 1.88 eV in the ab plane and 1.98 along c, with a root mean square of 1.92. On their own k-mesh, these sums have 0.40 states per eV and atom at the Fermi level.", "The resistivity times λ is 28.9 × 10⁻¹⁶ Ω m² in the ab plane and 33.8 along c, with a harmonic mean of 30.4."]}, "run_times": {"this_property": ["r²SCAN single point with band energies, 4 runs (24 atoms, 400 k-points, spin-polarised): from 34 s (bands at 36 k-points) to 2.4 min (bands at 160 k-points) on 16 vCPUs, summing to 5.1 min.", "BoltzTraP2, band interpolation and Boltzmann transport, 2 runs (24 atoms, 20 bands): 6 s (36 irreducible k-points) and 7 s (63 irreducible k-points) on 4 vCPUs (AMD EPYC).", "Together these used 83 vCPU-minutes."]}}